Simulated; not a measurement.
{"formula": "BaPt2Ge", "space_group": "Pnma", "property": "electric field gradients and quadrupole couplings", "method": {"name": "r²SCAN", "program": "dft", "known_error": "These runs use's own PAW data, which differ from the ground state's."}, "notes": ["The gradients are for atoms at rest. Vzz is the tensor's principal value of largest size. A coupling is the size of eQVzz/h, for the isotope's tabulated quadrupole moment Q (Stone, IAEA, INDC(NDS)-0833, 2021). A site's number counts its element's sites in the structure's order.", "Spin–orbit coupling is left out, which can move the gradients at and beside Pt. In our tests it moved some heavy elements' by next to nothing, and Bi's in Bi₂Se₃ by over half."], "caution": "Some of these results are doubtful; see the notes after them.", "structure": {"cell": {"a": 7.441, "b": 4.457, "c": 11.062}, "sites": [["Ba", "4c", 0.1415, 0.25, 0.1242], ["Pt", "4c", 0.1616, 0.25, 0.4244], ["Pt", "4c", 0.1674, 0.25, 0.8002], ["Ge", "4c", 0.4794, 0.25, 0.8828]], "relaxed_in": "r²SCAN", "starting_structure": "a calculated one from the Open Quantum Materials Database"}, "values": {"sites": {"Ba": {"Vzz_1e21_V_per_m2": -6.54, "asymmetry": 0.02, "isotope": "137Ba", "quadrupole_coupling_size_MHz": 37.3, "highest_NQR_line_MHz": 18.7}, "Pt1": {"Vzz_1e21_V_per_m2": 23.9, "asymmetry": 0.87, "Vzz_axis": "at 65° to its shortest bond (to Ge)"}, "Pt2": {"Vzz_1e21_V_per_m2": -36.1, "asymmetry": 0.76, "Vzz_axis": "towards a neighbouring Ge"}, "Ge": {"Vzz_1e21_V_per_m2": -6.19, "asymmetry": 0.23, "isotope": "73Ge", "quadrupole_coupling_size_MHz": 29.3, "highest_NQR_line_MHz": 4.87}}}, "ground_state": {"method": "r²SCAN", "program": "dft", "energy_above_hull_meV_per_atom": 10, "magnetic_order": "none"}, "notes_on_the_results": {"notes": ["By Löwdin's projections in the DFT code, Pt1's d orbitals hold 9.07 electrons, and dxy + dx²−y² − (dxz + dyz)/2 − dz² is −0.16, with z along the axis of Vzz; Pt2's d orbitals hold 9.12 electrons, and dxy + dx²−y² − (dxz + dyz)/2 − dz² is +0.17, with z along the axis of Vzz. These counts move charge from anions to cations, so they compare only between sites with like neighbours, and to about 0.03 electron. A positive imbalance makes Vzz more positive, but uneven p orbitals, which aren't counted, often outweigh it.", "The gradient at Pt1 and Pt2 is what is left of large parts that cancel.", "At Ba and Ge, a coarser mesh of k-points may change the gradient by up to a quarter, or by 0.04 × 10²¹ V/m² where it is small.", "We haven't compared a gradient at Pt1 and Pt2 with measurement, so the known error doesn't cover it.", "Where the asymmetry is near 1, Vzz's sign and axis say little."]}, "run_times": {"this_property": ["r²SCAN single point with electric field gradients (16 atoms, 480 k-points): 2.0 min on 4 vCPUs (Intel Xeon).", "r²SCAN single point with electric field gradients on a coarser k-mesh as a check (16 atoms, 240 k-points): 80 s on 4 vCPUs (Intel Xeon).", "r²SCAN single point (16 atoms, 240 k-points): 38 s on 16 vCPUs (Intel Xeon).", "Together these used 24 vCPU-minutes."]}}